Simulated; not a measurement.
{"material": "amorphous LiTaO₃", "nominal_atomic_percent": {"Li": 20.0, "O": 60.0, "Ta": 20.0}, "how_its_cells_were_made": "The learned potential PET-MAD-S 1.6 cooled 6 melts of about 100 atoms (starting temperature 4300 to 4500 K) at 120 K/ps, with its pressure corrected to DFT's, to 45% of their starting temperature, and then to 300 K in a few ps. VASP, in r²SCAN+rVV10 without spin, then relaxed each glass's atoms and volume at 0 K. Springs kept the hot anions from pairing. So fast a quench leaves more disorder than a real glass has, and the composition may really crystallise or unmix.", "cell": "Number 6 of 6. One cell's values scatter about the glass's.", "atoms_in_the_cell": {"Li": 20, "O": 60, "Ta": 20}, "structure": {"method": "A learned potential's quench, last relaxed in r²SCAN+rVV10 by our DFT code.", "cubic_cell_side_angstrom": 10.592, "positions_angstrom": {"Li": [[3.63, 0.25, 8.94], [6.3, 4.98, 8.51], [1.81, 1.81, 9.77], [7.2, 7.9, 7.55], [5.99, 2.53, 9.5], [5.15, 9.04, 2.98], [7.06, 1.06, 3.94], [7.92, 6.03, 5.26], [2.64, 0.37, 6.69], [2.62, 4.31, 3.23], [2.7, 1.62, 1.59], [3.82, 4.46, 0.36], [7.34, 6.33, 2.52], [3.98, 8.87, 7.74], [9.46, 1.22, 10.16], [10.56, 6.13, 3.46], [3.86, 0.73, 3.93], [3.79, 6.69, 2.26], [7.12, 1.18, 1.12], [8.94, 3.03, 8.52]], "O": [[5.78, 4.22, 10.33], [8.48, 6.61, 7.03], [6.95, 3.21, 7.87], [8.78, 5.52, 3.59], [3.52, 2.48, 3.35], [9.71, 1.8, 6.86], [9.28, 3.98, 1.51], [2.15, 7.86, 1.82], [2.84, 6.16, 10.18], [10.41, 9.62, 6.67], [5.58, 10.43, 4.28], [7.8, 2.43, 10.32], [9.89, 10.05, 9.3], [5.6, 8.25, 6.29], [1.25, 7.59, 4.61], [3.36, 7.17, 7.01], [8.21, 1.77, 2.6], [4.77, 8.06, 1.35], [7.04, 6.45, 0.63], [0.59, 2.04, 1.84], [0.33, 5.35, 10.03], [2.66, 10.24, 5.01], [2.69, 0.33, 0.07], [5.36, 1.98, 1.3], [9.06, 0.09, 4.36], [2.34, 3.29, 0.43], [0.54, 5.07, 5.16], [9.89, 7.76, 1.3], [2.18, 9.72, 7.99], [5.91, 5.2, 6.09], [2.86, 1.89, 8.23], [0.63, 10.08, 3.11], [10.12, 4.33, 7.45], [2.19, 4.95, 7.45], [1.03, 5.46, 1.88], [6.31, 6.81, 3.99], [4.36, 4.27, 8.3], [3.38, 10.03, 2.41], [4.46, 9.09, 9.72], [1.6, 8.45, 10.11], [7.21, 9.19, 1.0], [4.18, 4.82, 2.18], [8.31, 5.1, 9.34], [5.38, 6.72, 8.95], [7.53, 8.48, 9.33], [9.39, 10.59, 1.1], [7.68, 9.56, 6.79], [4.64, 2.7, 6.07], [3.32, 5.52, 5.01], [9.96, 7.57, 9.47], [7.13, 1.25, 6.0], [6.43, 3.0, 4.06], [1.63, 2.73, 5.96], [6.89, 4.32, 2.15], [0.69, 7.11, 7.44], [4.63, 0.07, 7.25], [3.86, 7.89, 4.05], [8.34, 3.8, 5.44], [10.07, 2.71, 4.03], [10.57, 2.65, 9.78]], "Ta": [[0.58, 8.93, 8.3], [9.98, 0.89, 2.67], [0.86, 6.86, 0.58], [7.52, 4.21, 0.28], [3.16, 9.22, 0.57], [0.54, 3.69, 0.6], [9.0, 0.17, 6.18], [8.35, 3.73, 3.35], [2.2, 9.11, 3.69], [6.5, 3.36, 6.12], [5.94, 10.21, 6.08], [10.44, 3.32, 5.83], [9.62, 5.97, 8.27], [5.05, 3.22, 2.61], [3.65, 6.0, 8.55], [6.08, 7.86, 10.53], [8.91, 8.95, 0.09], [3.16, 3.23, 7.09], [1.79, 6.3, 5.88], [4.97, 6.81, 5.17]]}}, "density": {"method": "The volume that VASP's r²SCAN+rVV10 gave after the learned potential's quench.", "known_error": "It was 4% from the measured density (root mean square) in 45 oxide glasses and dense films.", "g_per_cm3": 6.59}, "thermal_conductivity": {"method": "Calculated by the harmonic theory of Allen and Feldman, in r²SCAN+rVV10 without spin, by our plane-wave PAW DFT code. That relaxed the cell's atoms again at its volume, to 0.003 eV/Å, and found its force constants by perturbation theory, at 500 eV and Γ. They were interpolated to 4×4×4 wavevectors, with the long-ranged forces of the Born charges. A mode's diffusivity sums its couplings to the others by the heat flux, and we gave that sum's delta function a Gaussian's standard deviation of 1.2 meV, which is four spacings of the lower half of the modes. The modes have Bose–Einstein statistics, and the structure is frozen at every temperature. Anharmonicity, the long free paths of sound waves, any electrons' heat and a film's interfaces are left out.", "known_error": "It usually reads low, and it failed its check on films. For about 55 bulk oxide glasses at room temperature, it gave a median 0.8 of the measured value, and 0.65 to 1.1 for eight in ten. About a quarter of those were measured as diffusivities, which we multiplied by our own heat capacities. For 19 oxide and nitride films the median was 0.8 too, but that range was 0.5 to 1.6, and it predicted the changes between one laboratory's films no better than assuming none. In–Zn and In–Ga–Zn oxides read 0.45 to 0.75, and no oxide of Hf or Zr could be checked. Other temperatures are nearly unchecked, and the cold values can be much lower still, as Si₃N₄'s was at 100 K.", "at_300_k_w_per_m_k": 0.759, "along_x_y_and_z_at_300_k_w_per_m_k": [0.81, 0.749, 0.718], "by_temperature_w_per_m_k": {"100 K": 0.359, "150 K": 0.51, "200 K": 0.62, "250 K": 0.701, "300 K": 0.759, "400 K": 0.833, "500 K": 0.875, "600 K": 0.901}}, "dielectric_response": {"method": "Perturbation theory in r²SCAN+rVV10 by our DFT code, on a shifted 2×2×2 mesh, with the ions' part from the harmonic modes at Γ. One soft mode can dominate that part in a cell.", "known_error": "These weren't themselves checked against measurements. In 356 oxide cells both constants were a median 2% above those of a method in VASP, whose static constant erred by about 25% against measured oxides. That one was 1.6 to 1.8 times too high for five of nine films with much La or Zr, and only 0.4 to 0.6 of the four highest measured constants, those of Nb₂O₅, SrTa₂O₆, LaLuO₃ and a bismuth borate.", "electronic_dielectric_constant": 3.8, "static_dielectric_constant": 16.3, "mean_born_charges_e": {"Li": 1.15, "O": -2.23, "Ta": 5.54}}, "run_times": ["r²SCAN+rVV10 relaxation, perturbation theory with a field and Allen–Feldman sums in our DFT code (100 atoms): 474 s on 16 vCPUs (AMD EPYC)."]}